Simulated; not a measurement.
{"formula": "MnPt5", "space_group": "P-62m", "property": "magnetocrystalline anisotropy and orbital moments", "method": {"name": "r²SCAN with spin–orbit coupling, in the projected form, by second variation, summed by tetrahedra", "program": "dft", "known_error": "On 20 ferromagnetic metals in our tests, given their measured structures and orders, it had the measured easy direction for 16 and the anisotropy constant within a factor of two for 10, but another order can reverse its sign. r²SCAN has no unique form for spins that can tilt. On 60 random magnets with small cells, in the DFT code but with smearing, older PAW data and coarser k-meshes, the spin–orbit part in its multicollinear form, which we trust less, differed from the projected form's by a median of 21%, and had the other sign for 6. In the projected form, second variation came within 10% of self-consistent runs for 56 of the 58 of those that had both."}, "notes": ["With so heavy an element, second variation can be a third off a self-consistent result.", "The anisotropy is for 0 K, and includes the dipolar energy. We haven't tested the orbital moments against measurements.", "An element's sites are numbered as they come in the structure.", "The remaining notes are on the crystal's structure and ground state.", "r²SCAN can give a metal moments that are too large, or that the real one lacks, and can choose the wrong order."], "caution": "The crystal's structure or ground state is in some doubt; see the notes after the results.", "structure": {"cell": {"a": 4.799, "c": 4.578}, "sites": [["Mn", "1a", 0, 0, 0], ["Pt", "2c", "1/3", "2/3", 0], ["Pt", "3g", 0.337, 0, 0.5]], "relaxed_in": "r²SCAN", "starting_structure": "a calculated one from the Alexandria database"}, "values": {"anisotropy_constant_MJ_per_m3": -3.99, "anisotropy_energy_meV_per_magnetic_atom": -2.3, "easy_plane_at_right_angles_to": "c", "direction_is_clear_of_the_k_point_error": true, "orbital_moments_μB": {"spins along c": {"Mn": 0.04, "Pt1": 0.008, "Pt2": 0.004}, "spins along a": {"Mn": 0.037, "Pt1": 0.023, "Pt2": -0.007}}}, "ground_state": {"method": "r²SCAN", "program": "dft", "energy_above_hull_meV_per_atom": 101, "magnetic_order": "antiferromagnetic"}, "notes_on_the_results": {"notes": ["In the calculated order, spins are parallel out to 4.58 Å, and opposed in 2/3 of the Mn–Mn pairs at 4.80 Å and in 2/3 at 6.63 Å. The real crystal's pattern can be another.", "Spin–orbit coupling is added to the collinear state by second variation. In r²SCAN the spin moments within atomic spheres are Mn ±4.11, Pt1 ±0.05, Pt2 ±0.07 μB.", "The spins lie in the plane at right angles to c. Along c they cost 2.27 meV per magnetic atom more, so K = −3.99 MJ/m³, to within about 0.22 from the k-points and how they are summed. The order has less symmetry than the crystal, and this is for the domain whose spins are reversed by the shortest step along [110] and kept by that along a.", "In meV per magnetic atom, the energy along a less that along c is made of −2.17 from spin–orbit coupling in second variation with smearing, −0.11 from removing the smearing and +0.01 from the dipolar fields between the atoms (without a sample's shape). Half the change in each element's spin–orbit energy is Mn +0.26, Pt −2.27. That splits what two elements cause together equally between them, and would add up to the first part if second order were exact.", "Orbital moments are means over a site's atoms, projected on orthogonalised (Löwdin) atomic orbitals, in second variation, and positive where parallel to the atom's spin.", "The dipolar part is summed over the spin density of the run without spin–orbit coupling. It leaves out each atom's field on itself, taking an atom to be all the points that lie nearest to it.", "In its projected form, r²SCAN sees the spin density only along the direction that is being tested, so a tilt of the spins away from that direction has no exchange field.", "The finest k-mesh has 1,728 points. The directions' energies are summed on it by tetrahedra, which have no smearing but converge more slowly with the k-mesh. The density, the spin and orbital moments and the elements' shares have a Gaussian smearing of 0.1 eV. The PAW data and the cutoff, of 627 eV, are the defaults of the DFT code.", "The remaining notes are on the crystal's structure and ground state.", "The crystal lies 101 meV per atom above another structure of this formula, one from Alexandria in space group Cmmm.", "In its magnetic order, a distortion strains the crystal by up to 0.3%, which is averaged out in the structure that is given."]}, "run_times": {"this_property": ["r²SCAN single point (12 atoms, 216 k-points, spin-polarised): 43 s on 8 vCPUs (Intel Xeon).", "NumPy and SciPy, dipolar sum over the spin density: 6 s on 8 vCPUs (Intel Xeon).", "r²SCAN single point with force-theorem magnetic anisotropy, continued from the converged state (12 atoms, 216 k-points, 1,728-point k-mesh for the non-self-consistent bands, spin-polarised): 10 min on 8 vCPUs (Intel Xeon).", "Together these used 87 vCPU-minutes."]}}